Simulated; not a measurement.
{"formula": "Y3AgGeS7", "space_group": "P6_3", "property": "lattice thermal conductivity", "of": {"temperature_K": 600}, "method": {"name": "the phonons' Boltzmann equation with three-phonon, four-phonon and isotope scattering, and wave-like tunnelling between branches, on forces from r²SCAN", "program": "The DFT code, phono3py 4.13 and FourPhonon 1.3, with our own scripts for the force constants", "known_error": "In our test of r²SCAN near 300 K on 7 crystals with such strongly damped phonons, it was typically a factor of 1.4 from the measured value, and mostly too low."}, "notes": ["The crystal is taken as perfectly ordered, and any mixing of its elements on one kind of site, as in a solid solution, would usually lower the conductivity, and greatly if their masses differ widely.", "The conductivity is a mean over directions, for the perfect lattice as it is at 0 K, whether or not that survives to this temperature.", "The force constants were fitted to the forces in 58 randomly displaced supercells, with Born charges found by perturbation theory with r²SCAN.", "The strongest bonds set the cubic forces' share, which says little of a loosely held atom.", "The carriers' medians are weighted by the heat that each mode carries, and that of the free path needn't be the product of the other two. These medians follow whichever modes still carry the heat, so more scattering can raise them.", "Branches are counted from the lowest at each wavevector.", "The phonons' mesh has 275 wavevectors, and a listed mode's share of the heat is that of all its equivalent wavevectors together. The modes nearest Γ also stand for the longer waves that the mesh misses, so their shares, and those of the lowest frequencies, depend on the mesh. The four-phonon rates are sampled at random, so the lifetime and share of a mode that is scattered mostly that way can be far off.", "Tunnelling between branches is in the conductivity, and is left out of the shares of the heat and of the medians.", "Wavevectors q are in the reciprocal axes of the conventional cell.", "The remaining notes are on the crystal's structure and ground state.", "r²SCAN puts Cu's and Ag's filled d levels too high, so such a compound's gap is typically 0.6 to 1.1 eV too narrow, and can close."], "caution": "Some of these results are doubtful; see the notes after them.", "values": {"conductivity_W_per_m_K": 0.81, "conductivity_by_axis_W_per_m_K": {"a": 0.7, "b": 0.7, "c": 1.0}, "isotopically_pure_conductivity_W_per_m_K": 0.82, "conductivity_in_100_nm_grains_W_per_m_K": 0.76, "conductivity_by_axis_within_one_100_nm_grain_W_per_m_K": {"a": 0.64, "b": 0.64, "c": 0.98}, "frequency_below_which_heat_is_carried_in_100_nm_grains_cm-1": {"50%": 48, "90%": 103}, "percent_of_heat_by_the_lowest_three_branches_in_100_nm_grains": 53, "lattice_thermal_diffusivity_mm2_per_s": 0.42, "isochoric_heat_capacity_MJ_per_m3_K": 1.93, "heat_carriers": {"median_free_path_nm": 6.9, "median_speed_km_per_s": 2.3, "median_lifetime_ps": 3.3, "percent_of_heat_capacity_that_carries_half_the_heat": 0.72}, "frequency_below_which_heat_is_carried_cm-1": {"50%": 47, "90%": 97}, "percent_of_heat_by_frequency_cm-1": {"0 to 20": 4, "20 to 40": 27, "40 to 60": 40, "60 to 80": 13, "80 to 100": 7, "100 to 120": 3, "120 to 140": 1, "140 to 160": 1, "160 to 180": 1, "over 180": 4}, "percent_of_heat_by_branch": {"1": 12, "2": 29, "3": 14, "4": 20, "5": 5, "6": 3, "7 to 72": 18}, "modes_that_carry_the_most_heat": [{"branch": 4, "at": "q = (1/5, 0, 1/11)", "equivalent_wavevectors": 12, "frequency_cm-1": 48, "speed_km_per_s": 4.4, "lifetime_ps": 3.7, "percent_of_heat": 8.2}, {"branch": 4, "at": "q = (1/5, 0, 0)", "equivalent_wavevectors": 6, "frequency_cm-1": 41, "speed_km_per_s": 4.0, "lifetime_ps": 5.8, "percent_of_heat": 6.6}, {"branch": 2, "at": "q = (1/5, 0, 1/11)", "equivalent_wavevectors": 12, "frequency_cm-1": 27, "speed_km_per_s": 2.7, "lifetime_ps": 7.1, "percent_of_heat": 6.1}, {"branch": 2, "at": "q = (1/5, 0, 0)", "equivalent_wavevectors": 6, "frequency_cm-1": 22, "speed_km_per_s": 2.8, "lifetime_ps": 10, "percent_of_heat": 5.7}, {"branch": 2, "at": "q = (0, 0, 1/11)", "equivalent_wavevectors": 2, "frequency_cm-1": 15, "speed_km_per_s": 2.9, "lifetime_ps": 19, "percent_of_heat": 2.6}, {"branch": 2, "at": "q = (1/5, 0, 2/11)", "equivalent_wavevectors": 12, "frequency_cm-1": 36, "speed_km_per_s": 2.5, "lifetime_ps": 4.5, "percent_of_heat": 2.6}, {"branch": 1, "at": "q = (1/5, 0, 0)", "equivalent_wavevectors": 6, "frequency_cm-1": 21, "speed_km_per_s": 2.1, "lifetime_ps": 8.1, "percent_of_heat": 2.5}, {"branch": 3, "at": "q = (0, 0, 1/11)", "equivalent_wavevectors": 2, "frequency_cm-1": 24, "speed_km_per_s": 4.3, "lifetime_ps": 8.2, "percent_of_heat": 2.5}], "heat_capacity_weighted_anharmonic_linewidth_percent_of_frequency": 5.8, "cubic_forces_at_classical_thermal_displacements_percent_of_harmonic": 24, "four_phonon_percent_of_heat_carrying_phonons_scattering": 17, "tunnelling_percent_of_conductivity": 39}, "structure": {"cell": {"a": 10.01, "c": 5.786}, "sites": [["Ag", "2a", 0, 0, 0], ["Y", "6c", 0.133, 0.3612, 0.3988], ["Ge", "2b", "1/3", "2/3", 0.8139], ["S", "2b", "1/3", "2/3", 0.1921], ["S", "6c", 0.1023, 0.5811, 0.6526], ["S", "6c", 0.1067, 0.2746, 0.9381]], "relaxed_in": "r²SCAN", "starting_structure": "a guess, made by putting other elements into another crystal's structure, and relaxing or resizing it with learned potentials"}, "ground_state": {"method": "r²SCAN", "program": "dft", "energy_above_hull_meV_per_atom": 14, "magnetic_order": "none"}, "notes_on_the_results": {"notes": ["The conductivity would be 16% higher without four-phonon scattering, and 1% lower in the relaxation-time approximation.", "Our own correction for the longest sound waves, which phono3py's mesh samples poorly, gives 9% of the conductivity.", "The grains' walls are taken to scatter every phonon. The conductivity in grains includes 0.31 W/(m K) of tunnelling, which was calculated again with the walls' scattering added to the modes' widths. The values by axis within one grain include tunnelling.", "Tunnelling isn't calculated again for the mean values without four-phonon scattering and with one isotope of each element, but is held at 0.31 W/(m K).", "By the fitted force constants, the lowest optical mode at Γ is 33 cm⁻¹, moving the atoms mostly along c, with 82% of its kinetic energy on Ag and 11% on Y; and the lowest mode of the waves that double the cell, at M, is 28 cm⁻¹, moving the atoms mostly along c, with 96% of its kinetic energy on Ag. Under 40 cm⁻¹ the fit can be off by tens of cm⁻¹, and can hide a weak instability. A mode can be low because its atoms are heavy, so these shares needn't show which atom is held most loosely.", "At 600 K its phonons are strongly damped. Heat then also shifts their frequencies, which is left out, and can change the value by a third or more.", "A separate calculation of its harmonic spectrum, by frozen waves, found no imaginary mode at its own wavevectors."]}, "run_times": {"this_property": ["Drawing of randomly displaced supercells: 2 s on 4 vCPUs (AMD EPYC).", "r²SCAN single point, 62 runs: from 10 s (72 atoms, 3 k-points) to 2.0 min (120 atoms, 9 k-points) on 16 vCPUs, summing to 40 min.", "r²SCAN DFPT permittivity and Born charges with their ground state (24 atoms, 45 k-points, further k-points of its own for the field's response): 32 s on 16 vCPUs (Intel Xeon).", "phono3py and FourPhonon, phonon Boltzmann transport with three-phonon scattering and randomly sampled four-phonon processes, after a fit of force constants to given forces (24 atoms, 275 three-phonon q-points): 4.5 min on 16 vCPUs (AMD EPYC).", "Together these used 12 vCPU-hours."]}}